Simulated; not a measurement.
{"formula": "K2CePuO4", "space_group": "P2/m", "property": "Bader charges", "method": {"name": "r²SCAN+U (U = 1 eV on Ce and 1 eV on Pu), with Bader's analysis of the density", "program": "our DFT code", "known_error": "In our tests on over 100 crystals, our DFT code's and VASP's mean charges of an element differed by 0.01 e in the median, and by about 0.3 e at most, in perchlorates, where our DFT code's match a calculation with all the electrons."}, "notes": ["A Bader charge is not an oxidation state: in a salt it's usually smaller, and in an alloy it also counts how the atoms share the space.", "Our own script averages the atoms' charges, and gives any maximum of the density on a bond between two like atoms of a non-metal or metalloid to those atoms.", "The values leave out spin–orbit coupling.", "The remaining notes are on the crystal's structure and ground state.", "In our tests on UO₂, CeO₂ and CeF₃, the gap in r²SCAN+U was about 1 to 3 eV too narrow (against the measured gaps in Chen and Kaltsoyannis, J. Phys. Chem. C 126, 11426, 2022; Lukens et al., Chemical Science, 2023; and Itoh et al., Journal of Luminescence, 2009).", "r²SCAN+U can choose the wrong magnetic order, or give one to a crystal that really has none."], "caution": "The crystal's structure or ground state is in some doubt; see the notes after the results.", "values": {"mean_charges_e": {"K": 0.8, "Ce": 2.01, "Pu": 2.01, "O": -1.41}, "mean_basin_volumes_Å3": {"K": 19.5, "Ce": 18.5, "Pu": 19.1, "O": 16.3}}, "structure": {"cell": {"a": 6.309, "b": 3.625, "c": 6.559, "beta": 108.89}, "sites": [["K", "1a", 0, 0, 0], ["K", "1e", 0.5, 0.5, 0], ["Ce", "1f", 0, 0.5, 0.5], ["Pu", "1g", 0.5, 0, 0.5], ["O", "2m", 0.2331, 0, 0.6929], ["O", "2n", 0.2725, 0.5, 0.3096]], "relaxed_in": "r²SCAN+U (U = 1 eV on Ce and 1 eV on Pu)", "starting_structure": "a calculated one from the Alexandria database"}, "ground_state": {"method": "r²SCAN+U", "program": "our DFT code", "energy_above_hull_meV_per_atom": 0, "magnetic_order": "ferromagnetic", "kind_of_order_is_decided_in_this_method": false}, "notes_on_the_results": {"notes": ["The remaining notes are on the crystal's structure and ground state.", "The ground state's moments on plutonium are the spins alone, without the orbital moments that spin–orbit coupling brings. The real moments on plutonium, and their order, may be quite different, or they may vanish.", "The magnetic order is undecided, since the lowest states are too close to rank with confidence.", "The gap depends on the order: in r²SCAN+U and on the same k-points, another state, with opposed spins and no net moment, has a gap that is 0.14 eV wider."]}, "run_times": {"this_property": ["Our DFT code, r²SCAN+U single point with Bader charges (8 atoms, 288 k-points, spin-polarised): 45 s on 16 vCPUs (Intel Xeon)."]}}